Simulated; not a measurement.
{"material": "amorphous GaNdO₃ on InGaAs₂", "family": "amorphous insulators on silicon, germanium and other cubic channels", "design": {"channel": "InGaAs2", "host": "Ga", "guest": "Nd", "share": 0.5, "nitrogen": 0}, "what": "one cell of amorphous GaNdO₃", "formula": "Ga21Nd21O63", "method": "Quenched from the melt with the learned potential PET-MAD, which also gave the vibrations, and relaxed with its cell in r²SCAN (our DFT code). The gap with vibrations is from one snapshot, so its difference from the gap at rest is noisy. A gap is at Γ. It passes over one filled level for every 20 anions, and up to as many empty ones that are spread over fewer than ten atoms. The optical permittivity is from r²SCAN in VASP.", "check_against_measurements": {"summary": "This method failed its check, against internal photoemission from one group on 12 channels and photoemission from seven groups on silicon. Between channels, a change in the insulator's conduction edge over the channel's valence edge was 0.68 eV off (root mean square), where 0.5 was allowed and predicting no change gives 0.70. A change of insulator was 0.69 eV off for electrons, against 0.64, and 0.87 for holes, against 0.92. Without silica, both were about twice as far off as predicting no change. Against internal photoemission, the conduction edges of insulators other than silica lay 0.5 eV too low on silicon, on average, and 0.5 eV too high on germanium. Barriers for holes were 0.7 eV too high on average, and Al₂O₃'s and HfO₂'s on silicon 0.9 to 2.3 eV too high. Nine of the alloy channels weren't compared, SiGe among them. The channel's gap, which the barrier for electrons subtracts, is unchecked, as are the density, the permittivity and the bonds.", "properties": {}}, "known_limit": "Where our DFT code holds a lanthanide's 4f shell in the core, it uses pslibrary's PAW files with an added f projector. That projector was set by agreement with VASP, so a repeat in VASP isn't wholly independent.", "caveats": ["The learned potential treated Nd as La. DFT has Nd with its 4f shell in the core, so the edges leave out any 4f levels.", "By our own rule, a cell is partly crystallised if its cations' strongest Bragg peak is over half a perfect crystal's. Glassy ones have 0.15 to 0.4 of it, and some lie between.", "The hybrid's gaps of these glasses can miss those of real films by about 2 eV either way. Silica's is 9.9 eV against a measured 8.9 (Afanas'ev and Stesmans, 2000)."], "quench_ps": 13.8, "partly_crystallised": false, "density_g_cm3": 5.838, "optical_permittivity_zz": 3.669, "gap_ev": {"r2scan": 3.367, "hse06": 4.384, "dielectric_dependent_pbe0": 5.324, "dielectric_dependent_pbe0_with_vibrations": 5.037}, "cations": {"Ga": {"anions_around": 4.095, "median_bond_angstrom": 1.847}, "Nd": {"anions_around": 6.524, "median_bond_angstrom": 2.432}}, "largest_force_left_ev_angstrom": 0.028, "structure_from_learned_potential": {"lattice_angstrom": [[11.779, 0.0, 0.0], [0.0, 11.779, 0.0], [0.0, 0.0, 11.779]], "sites_fractional": [["O", 0.6825, 0.6135, 0.0886], ["O", 0.7284, 0.971, 0.2164], ["O", 0.3447, 0.8488, 0.1665], ["O", 0.3936, 0.1897, 0.874], ["O", 0.1055, 0.9541, 0.1455], ["O", 0.986, 0.1614, 0.5949], ["Nd", 0.6354, 0.3515, 0.7895], ["Nd", 0.3748, 0.6966, 0.2911], ["Nd", 0.9, 0.0796, 0.7913], ["O", 0.6369, 0.1997, 0.9503], ["Ga", 0.7696, 0.2297, 0.0234], ["O", 0.9313, 0.9055, 0.659], ["O", 0.7451, 0.9587, 0.8301], ["Nd", 0.7612, 0.8178, 0.7039], ["Nd", 0.2174, 0.0783, 0.9297], ["O", 0.649, 0.3541, 0.5692], ["Ga", 0.9029, 0.5489, 0.3329], ["Nd", 0.8632, 0.3208, 0.5597], ["O", 0.8944, 0.7082, 0.8132], ["O", 0.1751, 0.5363, 0.0444], ["Ga", 0.0322, 0.5428, 0.5582], ["Ga", 0.6573, 0.6427, 0.24], ["Ga", 0.9412, 0.3512, 0.8882], ["O", 0.6706, 0.7358, 0.5461], ["O", 0.301, 0.3562, 0.0458], ["O", 0.5757, 0.7761, 0.26], ["Ga", 0.1816, 0.4055, 0.9456], ["O", 0.3491, 0.0909, 0.0787], ["O", 0.5192, 0.144, 0.5034], ["O", 0.5567, 0.5575, 0.3314], ["Ga", 0.5937, 0.9097, 0.1714], ["O", 0.5078, 0.0081, 0.2658], ["O", 0.5037, 0.5762, 0.6339], ["O", 0.1638, 0.699, 0.2207], ["Nd", 0.0762, 0.8063, 0.7879], ["O", 0.9502, 0.5435, 0.1798], ["Ga", 0.1062, 0.0448, 0.2757], ["O", 0.4136, 0.3883, 0.4552], ["O", 0.5495, 0.9176, 0.0248], ["Ga", 0.4725, 0.4287, 0.3165], ["O", 0.7208, 0.5274, 0.7693], ["O", 0.2175, 0.8848, 0.6359], ["O", 0.5453, 0.4282, 0.9565], ["Nd", 0.9521, 0.3083, 0.2023], ["Ga", 0.8699, 0.5618, 0.7557], ["Ga", 0.5656, 0.5768, 0.9858], ["Ga", 0.1171, 0.8027, 0.1035], ["O", 0.1865, 0.8009, 0.9641], ["O", 0.2106, 0.1879, 0.7166], ["O", 0.5042, 0.2933, 0.2493], ["Nd", 0.2814, 0.0345, 0.5028], ["O", 0.2707, 0.0697, 0.3081], ["Ga", 0.5017, 0.2974, 0.5457], ["Nd", 0.5598, 0.8655, 0.4628], ["O", 0.6524, 0.1554, 0.7197], ["O", 0.073, 0.3941, 0.5849], ["O", 0.3432, 0.7044, 0.763], ["O", 0.9718, 0.5022, 0.8596], ["O", 0.9418, 0.0586, 0.2885], ["O", 0.1063, 0.193, 0.2131], ["O", 0.9614, 0.7775, 0.0702], ["O", 0.4384, 0.3378, 0.6822], ["Nd", 0.385, 0.7968, 0.9788], ["Ga", 0.5023, 0.6897, 0.7359], ["O", 0.3576, 0.9493, 0.8406], ["O", 0.8436, 0.3701, 0.0113], ["O", 0.5622, 0.693, 0.8787], ["O", 0.1149, 0.418, 0.2642], ["Nd", 0.4702, 0.2542, 0.0487], ["O", 0.0755, 0.2935, 0.9459], ["Ga", 0.1215, 0.245, 0.6005], ["Nd", 0.6698, 0.5522, 0.519], ["O", 0.2572, 0.4202, 0.8107], ["Nd", 0.1564, 0.763, 0.4687], ["O", 0.8798, 0.5361, 0.601], ["O", 0.0192, 0.611, 0.4166], ["O", 0.291, 0.6284, 0.46], ["Nd", 0.2526, 0.2866, 0.2975], ["Nd", 0.9147, 0.0107, 0.4798], ["O", 0.4302, 0.6149, 0.0685], ["O", 0.1189, 0.646, 0.6355], ["Ga", 0.6606, 0.1135, 0.5746], ["O", 0.1076, 0.961, 0.4212], ["Nd", 0.6516, 0.1498, 0.3055], ["O", 0.7606, 0.23, 0.1779], ["O", 0.5045, 0.8455, 0.6777], ["O", 0.7068, 0.9659, 0.5501], ["O", 0.8578, 0.2906, 0.7718], ["O", 0.8735, 0.4005, 0.3739], ["Ga", 0.3269, 0.5028, 0.0918], ["Ga", 0.3612, 0.999, 0.2035], ["Nd", 0.564, 0.0304, 0.8553], ["Ga", 0.1088, 0.5545, 0.195], ["O", 0.3631, 0.8572, 0.4324], ["Ga", 0.3473, 0.8564, 0.7144], ["Nd", 0.3111, 0.5281, 0.6252], ["O", 0.7708, 0.1657, 0.4702], ["O", 0.3424, 0.4878, 0.2464], ["O", 0.2078, 0.2161, 0.4755], ["Nd", 0.8956, 0.9738, 0.1134], ["Ga", 0.3247, 0.2818, 0.7713], ["O", 0.8792, 0.1251, 0.9876], ["Nd", 0.8747, 0.6162, 0.0105], ["O", 0.0569, 0.9881, 0.8609], ["O", 0.7743, 0.6332, 0.3393]]}, "structure_after_r2scan": {"lattice_angstrom": [[11.513, 0.025, -0.226], [0.025, 11.787, 0.075], [-0.226, 0.075, 11.535]], "sites_fractional": [["O", 0.689, 0.6117, 0.0991], ["O", 0.7369, 0.9734, 0.223], ["O", 0.3427, 0.8552, 0.161], ["O", 0.3608, 0.1753, 0.8908], ["O", 0.1031, 0.9521, 0.1462], ["O", 0.9801, 0.1596, 0.6014], ["Nd", 0.6437, 0.3645, 0.7912], ["Nd", 0.367, 0.6933, 0.2829], ["Nd", 0.8901, 0.0881, 0.7918], ["O", 0.6312, 0.2103, 0.938], ["Ga", 0.7647, 0.2346, 0.0261], ["O", 0.9316, 0.9228, 0.6644], ["O", 0.7419, 0.9532, 0.8408], ["Nd", 0.7729, 0.8263, 0.7113], ["Nd", 0.1819, 0.1129, 0.9908], ["O", 0.6577, 0.3644, 0.5688], ["Ga", 0.9019, 0.5477, 0.335], ["Nd", 0.8578, 0.3163, 0.5615], ["O", 0.9149, 0.7116, 0.8061], ["O", 0.1681, 0.5372, 0.0341], ["Ga", 0.0327, 0.5402, 0.5619], ["Ga", 0.6555, 0.64, 0.2492], ["Ga", 0.9439, 0.3469, 0.8934], ["O", 0.6189, 0.7267, 0.61], ["O", 0.2982, 0.3613, 0.0314], ["O", 0.5712, 0.772, 0.2631], ["Ga", 0.1714, 0.418, 0.9185], ["O", 0.3535, 0.1204, 0.1175], ["O", 0.5283, 0.1558, 0.4881], ["O", 0.554, 0.5536, 0.3426], ["Ga", 0.5998, 0.9087, 0.1801], ["O", 0.5135, 0.9934, 0.2889], ["O", 0.5285, 0.5214, 0.6745], ["O", 0.1656, 0.6918, 0.216], ["Nd", 0.0831, 0.8324, 0.7924], ["O", 0.9442, 0.5554, 0.1824], ["Ga", 0.1061, 0.0462, 0.28], ["O", 0.4067, 0.3888, 0.4723], ["O", 0.5489, 0.9351, 0.032], ["Ga", 0.4591, 0.4291, 0.3279], ["O", 0.7545, 0.5342, 0.8342], ["O", 0.2097, 0.8823, 0.6392], ["O", 0.5472, 0.432, 0.9549], ["Nd", 0.9458, 0.2875, 0.2214], ["Ga", 0.891, 0.5626, 0.7631], ["Ga", 0.5694, 0.5773, 0.9911], ["Ga", 0.1186, 0.8012, 0.0986], ["O", 0.1945, 0.7942, 0.9616], ["O", 0.2412, 0.187, 0.6521], ["O", 0.4859, 0.2956, 0.2531], ["Nd", 0.2734, 0.0345, 0.5126], ["O", 0.2694, 0.0635, 0.3172], ["Ga", 0.5088, 0.2956, 0.5552], ["Nd", 0.539, 0.8666, 0.4644], ["O", 0.6802, 0.1465, 0.7133], ["O", 0.0608, 0.3891, 0.5836], ["O", 0.3807, 0.708, 0.7089], ["O", 0.0014, 0.4923, 0.8647], ["O", 0.9452, 0.0845, 0.282], ["O", 0.1129, 0.1801, 0.1663], ["O", 0.9569, 0.7838, 0.0604], ["O", 0.4666, 0.2918, 0.7054], ["Nd", 0.3978, 0.8032, 0.9813], ["Ga", 0.5339, 0.6629, 0.7342], ["O", 0.3908, 0.9292, 0.8357], ["O", 0.8628, 0.3629, 0.026], ["O", 0.5652, 0.6977, 0.8853], ["O", 0.1083, 0.4035, 0.2489], ["Nd", 0.4698, 0.2642, 0.0429], ["O", 0.0888, 0.2813, 0.9171], ["Ga", 0.1152, 0.2446, 0.5691], ["Nd", 0.6689, 0.5532, 0.5229], ["O", 0.2592, 0.4108, 0.7874], ["Nd", 0.1635, 0.7591, 0.4735], ["O", 0.8716, 0.5348, 0.6065], ["O", 0.0209, 0.6124, 0.4204], ["O", 0.3009, 0.6213, 0.4544], ["Nd", 0.2568, 0.2712, 0.2676], ["Nd", 0.9137, 0.0155, 0.4782], ["O", 0.431, 0.6163, 0.0708], ["O", 0.1321, 0.6353, 0.6394], ["Ga", 0.6613, 0.0986, 0.5686], ["O", 0.0951, 0.9492, 0.4196], ["Nd", 0.6381, 0.1511, 0.3066], ["O", 0.7375, 0.2441, 0.1781], ["O", 0.4551, 0.9582, 0.6127], ["O", 0.7105, 0.9519, 0.5381], ["O", 0.8499, 0.2983, 0.7742], ["O", 0.8714, 0.4002, 0.3773], ["Ga", 0.3227, 0.5045, 0.0843], ["Ga", 0.3644, 0.9969, 0.2157], ["Nd", 0.5598, 0.0411, 0.8487], ["Ga", 0.1069, 0.5459, 0.1899], ["O", 0.3446, 0.8452, 0.4203], ["Ga", 0.3607, 0.8635, 0.6972], ["Nd", 0.3206, 0.5277, 0.6229], ["O", 0.7693, 0.1627, 0.4629], ["O", 0.3317, 0.4872, 0.2436], ["O", 0.1522, 0.2028, 0.4246], ["Nd", 0.8955, 0.9715, 0.1082], ["Ga", 0.3232, 0.2649, 0.7661], ["O", 0.8736, 0.1278, 0.9922], ["Nd", 0.8706, 0.6153, 0.007], ["O", 0.053, 0.0026, 0.8792], ["O", 0.7719, 0.6351, 0.3606]]}, "run_times": ["r²SCAN and HSE06 on the channel's crystal in our DFT code (8 atoms): 279 s on 16 vCPUs (AMD EPYC).", "melt, quench and vibrations of the glass with PET-MAD, 6 runs (105 atoms): 993 to 2,172 s each on 4 vCPUs (AMD EPYC, Intel Xeon).", "r²SCAN relaxation of the glass in our DFT code, 6 runs (105 atoms): 308 to 794 s each on 16 vCPUs (AMD EPYC, Intel Xeon).", "levels of the glass in our DFT code, once with HSE06 and twice with dielectric-dependent PBE0, 6 runs (105 atoms): 303 to 572 s each on 16 vCPUs (AMD EPYC, Intel Xeon).", "melt and quench of the insulator on the channel with PET-MAD, 10 runs (245 atoms): 1,145 to 1,378 s each on 16 vCPUs (AMD EPYC).", "r²SCAN relaxation of the stack in our DFT code, 10 runs (245 atoms): 418 to 848 s each on 16 vCPUs (AMD EPYC, Intel Xeon)."]}